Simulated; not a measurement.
{"formula": "Na3YBi2S6", "space_group": "C2/m", "property": "band gap", "method": {"name": "HSE06, without phonons or spin–orbit coupling, but for the values that name the coupling", "program": "dft", "known_error": "In our tests on 56 compounds of Tl, Pb or Bi, HSE06 without spin–orbit coupling missed the measured gap by 0.5 eV on average, and was usually too wide."}, "notes": ["HSE06's band edges were sought on its k-mesh, at points where the ground state's bands lie at or near their edges, and where its own levels pointed to a narrower gap. So a place that symmetry doesn't fix is usually taken from those bands, and is only rough.", "The change that spin–orbit coupling makes to the gap is from HSE06 made self-consistent with it.", "In our tests on 16 gaps under 4 eV, HSE06 with the coupling was 0.2 eV narrower than measured on average, and it can be 1 eV narrower in an ionic crystal.", "Coordinates of k are in the reciprocal axes of the conventional cell."], "structure": {"cell": {"a": 6.983, "b": 12.095, "c": 7.074, "beta": 109.23}, "sites": [["Na", "2a", 0, 0, 0], ["Na", "4g", 0, 0.3293, 0], ["Y", "2d", 0, 0.5, 0.5], ["Bi", "4h", 0, 0.1662, 0.5], ["S", "4i", 0.2521, 0, 0.7347], ["S", "8j", 0.2412, 0.337, 0.7344]], "relaxed_in": "r²SCAN", "starting_structure": "a calculated one from the Alexandria database"}, "values": {"band_gap_eV": 2.76, "gap_type": "indirect", "valence_top_at": "zone-boundary point k = (0, 1, 0)", "conduction_bottom_at": "near k = (0, 0, 0.2)", "least_direct_gap_eV": 2.95, "least_direct_gap_at": "near k = (0.05, 0, 0.17)", "band_gap_with_spin_orbit_eV": 2.13, "least_direct_gap_with_spin_orbit_eV": 2.32}, "ground_state": {"method": "r²SCAN", "program": "dft", "energy_above_hull_meV_per_atom": 0, "band_gap_eV": 2.44, "band_gap_with_spin_orbit_eV": 1.82, "magnetic_order": "none"}, "run_times": {"this_property": ["HSE06 single point with band energies, 2 runs (12 atoms): 15 s (36 k-points, bands at 7 k-points) and 17 s (18 k-points, bands at 4 k-points) on 16 vCPUs.", "HSE06+SOC single point with band energies (12 atoms, 18 k-points, bands at 4 k-points): 58 s on 16 vCPUs (AMD EPYC).", "Together these used 24 vCPU-minutes."]}}